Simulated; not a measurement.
{"formula": "KSb2Se4", "space_group": "P-1", "property": "surface energy and band edges", "of": {"face": "(0 0 1)", "termination": "Sb, with Se at 0.69 Å beneath it as cut"}, "method": {"name": "r²SCAN+rVV10 on a slab, with HSE06 for the band edges that are marked so", "program": "dft", "known_error": "In our tests on ten faces, ionisation energies were on average 0.4 eV off in HSE06 and 0.8 in r²SCAN, and up to 1.1 and 1.7 too low (MgO), and seven faces' affinities 0.3 and 0.4 eV off on average, and up to 0.9 and 1.2; the surface energy is untested."}, "notes": ["The slab is bare and stoichiometric. A learned potential (PET-OMat) chose its cut and starting positions, from which r²SCAN+rVV10 relaxed it, with its middle held. A reconstruction may have been missed.", "The values leave out spin–orbit coupling.", "The remaining notes are on the crystal's structure and ground state.", "The gap in r²SCAN+rVV10 is typically 20 to 30% too narrow, by our tests."], "values": {"surface_energy_J_per_m2": 0.28, "ionisation_energy_eV": 4.74, "electron_affinity_eV": 3.5, "ionisation_energy_hse06_eV": 4.93, "electron_affinity_hse06_eV": 3.32, "gap_at_face_eV": 1.24, "tensile_surface_stress_averaged_over_directions_N_per_m": 0.4, "outer_atoms_move_out_from_slab_middle_A": {"Sb": -0.29}}, "structure": {"cell": {"a": 6.476, "b": 7.001, "c": 9.464, "alpha": 81.12, "beta": 84.72, "gamma": 74.46}, "sites": [["K", "2i", 0.1849, 0.1874, 0.0637], ["Sb", "2i", 0.1579, 0.1855, 0.5484], ["Sb", "2i", 0.4398, 0.6002, 0.6686], ["Se", "2i", 0.0852, 0.4913, 0.7211], ["Se", "2i", 0.2207, 0.8558, 0.3777], ["Se", "2i", 0.3182, 0.9348, 0.7786], ["Se", "2i", 0.392, 0.5988, 0.086]], "relaxed_in": "r²SCAN+rVV10", "starting_structure": "a calculated one from the Materials Project", "slab": {"atoms": 42, "thickness_A": 28.0, "surface_cell": {"a": 6.48, "b": 7.0, "gamma": 74.5}}}, "ground_state": {"method": "r²SCAN+rVV10", "program": "dft", "energy_above_hull_meV_per_atom": 0, "magnetic_order": "none"}, "notes_on_the_results": {"notes": ["The cut breaks 4.6 Sb–Se (2.94 Å) bonds per nm², besides 9.2 Sb–Se (3.26 to 3.34 Å) contacts, for the two new faces together."]}, "run_times": {"this_property": ["The learned potential PET-OMat, first guess at the structure, which DFT may not use (14 atoms): 13 s on 4 vCPUs (Intel Xeon).", "The learned potential PET-OMat, screening and relaxations of candidate slabs, 3 runs (at most 128 atoms): from 59 s (1 face) to 10 min (18 faces) on 16 vCPUs (AMD EPYC), summing to 12 min.", "r²SCAN+rVV10 relaxation in a fixed cell (42 atoms, 6 k-points, cell with vacuum, 8 steps): 5 s on one H100 GPU.", "r²SCAN+rVV10 relaxation in a fixed cell (28 atoms, 9 k-points, cell with vacuum, 8 steps): 27 s on 16 vCPUs (AMD EPYC).", "r²SCAN+rVV10 relaxation in a fixed cell (28 atoms, 6 k-points, cell with vacuum, 8 steps): 63 s on 4 vCPUs (Intel Xeon 6975P-C).", "r²SCAN+rVV10 single point, 4 runs: from 8 s (28 atoms, 12 k-points, cell with vacuum) to 18 s (42 atoms, 6 k-points, cell with vacuum) on 16 vCPUs, summing to 51 s.", "r²SCAN+rVV10 single point, 2 runs (14 atoms): 16 s (36 k-points) and 23 s (30 k-points) on 4 vCPUs (Intel Xeon).", "r²SCAN+rVV10 relaxation in a fixed cell, 3 runs (cell with vacuum): from 50 s (42 atoms, 9 k-points, 4 steps) to 82 s (56 atoms, 6 k-points, 8 steps) on 16 vCPUs (Intel Xeon), summing to 3.3 min.", "r²SCAN+rVV10 single point, 5 runs (cell with vacuum): from 14 s (28 atoms, 4 k-points) to 49 s (56 atoms, 6 k-points) on 16 vCPUs (Intel Xeon), summing to 2.3 min.", "r²SCAN+rVV10 single point (28 atoms, 4 k-points, cell with vacuum): 41 s on 4 vCPUs (Intel Xeon).", "r²SCAN+rVV10 single point with band energies, 4 runs: from 7 s (14 atoms, 48 k-points, bands at 1 k-point) to 2.2 min (56 atoms, 6 k-points, bands at 17 k-points, cell with vacuum) on 16 vCPUs (Intel Xeon), summing to 4.3 min.", "r²SCAN+rVV10 single point with band energies (14 atoms, 18 k-points, bands at 1 k-point): 17 s on 4 vCPUs (Intel Xeon).", "HSE06 single point with band energies (14 atoms, 48 k-points, bands at 6 k-points): 71 s on 32 vCPUs (Intel Xeon).", "HSE06 single point, 3 runs (4 k-points, cell with vacuum): from 52 s (28 atoms) to 2.7 min (42 atoms) on 16 vCPUs (Intel Xeon), summing to 4.6 min.", "Together these used 8.4 vCPU-hours and 5 s of an H100.", "These runs were for 3 cuts of its faces together."]}}